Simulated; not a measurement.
{"formula": "Ca3Cu4Zn2", "space_group": "C2/m", "property": "electric field gradients and quadrupole couplings", "method": {"name": "r²SCAN", "program": "dft", "known_error": "In our tests on 74 crystals, 83 quadrupole couplings of various elements lay typically 10% from the measured ones, and within 25% four times in five, though small ones can be far off."}, "notes": ["The gradients are for atoms at rest. Vzz is the tensor's principal value of largest size. A coupling is the size of eQVzz/h, for the isotope's tabulated quadrupole moment Q (Stone, IAEA, INDC(NDS)-0833, 2021). A site's number counts its element's sites in the structure's order."], "caution": "Some of these results are doubtful; see the notes after them.", "structure": {"cell": {"a": 10.313, "b": 4.248, "c": 8.266, "beta": 102.03}, "sites": [["Ca", "2a", 0, 0, 0], ["Ca", "4i", 0.3777, 0, 0.6197], ["Cu", "4i", 0.087, 0, 0.6368], ["Cu", "4i", 0.2561, 0, 0.917], ["Zn", "4i", 0.3165, 0, 0.2237]], "relaxed_in": "r²SCAN", "starting_structure": "a calculated one from the Open Quantum Materials Database"}, "values": {"sites": {"Ca1": {"Vzz_1e21_V_per_m2": -3.21, "asymmetry": 0.16, "isotope": "43Ca", "quadrupole_coupling_size_MHz": 3.17, "highest_NQR_line_MHz": 0.677}, "Ca2": {"Vzz_1e21_V_per_m2": -1.84, "asymmetry": 0.91, "isotope": "43Ca", "quadrupole_coupling_size_MHz": 1.82, "highest_NQR_line_MHz": 0.355}, "Cu1": {"Vzz_1e21_V_per_m2": 5.72, "asymmetry": 0.66, "Vzz_axis": "at 87° to its shortest bond (to Zn)", "isotope": "63Cu", "quadrupole_coupling_size_MHz": 30.5, "highest_NQR_line_MHz": 16.3}, "Cu2": {"Vzz_1e21_V_per_m2": 5.7, "asymmetry": 0.16, "Vzz_axis": "at 85° to its shortest bond (to Zn)", "isotope": "63Cu", "quadrupole_coupling_size_MHz": 30.3, "highest_NQR_line_MHz": 15.2}, "Zn": {"Vzz_1e21_V_per_m2": 6.85, "asymmetry": 0.25, "isotope": "67Zn", "quadrupole_coupling_size_MHz": 20.2, "highest_NQR_line_MHz": 5.99}}}, "ground_state": {"method": "r²SCAN", "program": "dft", "energy_above_hull_meV_per_atom": 0, "magnetic_order": "none"}, "notes_on_the_results": {"notes": ["By Löwdin's projections, Cu1's d orbitals hold 9.79 electrons, and dxy + dx²−y² − (dxz + dyz)/2 − dz² is −0.01, with z along the axis of Vzz; Cu2's d orbitals hold 9.79 electrons, and dxy + dx²−y² − (dxz + dyz)/2 − dz² is −0.01, with z along the axis of Vzz. These counts move charge from anions to cations, so they compare only between sites with like neighbours, and to about 0.03 electron. A positive imbalance makes Vzz more positive, but uneven p orbitals, which aren't counted, often outweigh it.", "At Ca1, Ca2 and Zn, a coarser mesh of k-points may change the gradient by up to a quarter, or by 0.04 × 10²¹ V/m² where it is small.", "Where the asymmetry is near 1, Vzz's sign and axis say little."]}, "run_times": {"this_property": ["r²SCAN single point with electric field gradients, 2 runs (9 atoms): 27 s (1,176 k-points) and 42 s (2,400 k-points) on 16 vCPUs (AMD EPYC).", "r²SCAN single point (9 atoms, 480 k-points): 16 s on 16 vCPUs (AMD EPYC).", "Together these used 23 vCPU-minutes."]}}